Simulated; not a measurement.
{"material": "amorphous SiO₂/largely crystalline HfO₂ with an oxide layer of 50% Ba and 50% Pa", "family": "dipole layers between amorphous silica and largely crystalline hafnia", "design": {"dopant": "Ba", "codopant": "Pa", "share": 50}, "added_cations_1e14_per_cm2": {"Ba": 3.63, "Pa": 3.63}, "method": "Learned potentials made this structure. NEP89 quenched the two films, and PET-MAD relaxed them, and then, with every mass set to 25 u, melted the middle of the stack at 5000 K, held it at 3200 K for 4.5 ps, cooled it to 1400 K in 9 ps and then to 100 K, and relaxed it. r²SCAN at 500 eV (PAW, Γ point, dipole correction) then relaxed it for up to 12 steps, towards 0.12 eV/Å. Atoms tagged 0 stayed where the potentials put them, and those tagged 2 moved as one body. The undoped stacks' and crystalline oxides' values were calculated beforehand in the DFT code, with the same PAW files. A threshold shift is the vacuum step of a blank, which is the same stack with a layer of HfO₂, less this stack's.", "check_against_measurements": "This method missed its check: for six elements, differences between mean shifts were 0.32 V off, where 0.25 was allowed and predicting no change gives 0.44. That supports a large change's direction, and not its size. The other quantities are unchecked. No measured shift was compared for Ba. No measured shift was compared for Pa.", "limits": "There is no silicon channel, gate metal or fixed charge, and the layer was put at the interface by hand. The potentials have no explicit long-range electrostatics. PET-MAD's energies favour large dipoles more than r²SCAN's do, so it probably exaggerates differences between layers. The slab's free faces can set its gap. The melt's height is fixed by an assumed volume for each oxide, which the added thickness mostly repeats.", "note": "This is one small glass. Its step scatters from glass to glass by 0.6 to 1.2 V, depending on the layer, so only the mean of many is a prediction. A state's shares are as the DFT code divides it among the atoms, and another division would give other shares.", "zero_of_the_shifts": "The blank only adds HfO₂ to HfO₂, which should shift nothing, yet its vacuum step lies 0.26 ± 0.05 V from that of the stack with no layer, for an unknown cause. So the zero of these shifts is unsure by about that much, and those from the blank were mostly more negative than the measured ones.", "threshold_shift_of_all_cells_V": {"mean": -0.665, "standard_error": 0.073, "cells": 128, "mean_from_the_stack_with_no_layer": -0.401}, "r2SCAN": {"vacuum_step_hafnia_less_silica_eV": -2.261, "slab_gap_eV": 2.223, "highest_filled_state_shares": {"Si": 0.03, "O": 0.95, "Hf": 0.0, "Pa": 0.0, "Ba": 0.02}, "lowest_empty_state_shares": {"Si": 0.0, "O": 0.13, "Hf": 0.02, "Pa": 0.85, "Ba": 0.0}, "threshold_shift_V": 0.856, "largest_force_left_eV_per_angstrom": 0.084, "dopants": {"Ba": {"effective_coordination_number": 4.59, "oxygen_bond_angstrom": 2.653, "share_of_its_oxygens_on_Si": 0.92, "share_of_its_oxygens_on_Hf": 0.15}, "Pa": {"effective_coordination_number": 5.56, "oxygen_bond_angstrom": 2.173, "share_of_its_oxygens_on_Si": 0.24, "share_of_its_oxygens_on_Hf": 0.76}}, "Si_O_Si_bridges": 40, "oxygens_on_one_Si": 16, "O_O_bonds": 0}, "structure_from_the_learned_potentials": {"cell_angstrom": [10.5, 10.5, 30.0], "elements": "Si O Si O O Si Si O Si O O O O Si O Si O O O O Si O Si O O Si Si Si O O O O Si O O Si O O O Si O O O Si O Si O O O O O O O Si Si O O O O O O O Si Si Si O Si O O Si O O O Hf O O O Hf Hf O Hf O O O O O O O O O O Hf O O O Hf O O O Hf O O O O O Hf O O O Hf O Hf O Hf Hf O Hf O O O O O Hf Hf O Hf Hf O O O Hf O Hf Hf O O Hf O O O Hf O Hf Hf O Pa O Pa O O O O Ba Ba Ba Pa Pa O Ba O O O O O O O", "tags": "0000110001101111111110100001111010101101010011010100110011100000000011001221112122121221222111111121221122212212212212111222111122122112212221111111111111111111111111", "positions_angstrom": [[4.75, 7.036, 8.806], [2.42, 5.132, 6.06], [0.911, 1.338, 6.325], [9.968, 1.146, 5.556], [0.536, 3.525, 10.385], [7.567, 5.872, 9.452], [4.015, 5.354, 6.438], [6.361, 6.863, 9.016], [9.177, 10.267, 5.989], [10.446, 8.539, 10.038], [6.297, 3.023, 12.158], [8.077, 5.046, 8.159], [6.338, 0.466, 12.732], [5.878, 1.563, 11.701], [7.178, 4.832, 10.628], [9.419, 7.335, 13.906], [4.25, 1.703, 11.553], [5.832, 5.616, 12.827], [4.306, 0.783, 9.086], [2.35, 8.43, 9.495], [1.563, 4.625, 9.628], [4.184, 5.686, 8.047], [3.131, 8.281, 10.896], [8.884, 2.545, 8.271], [4.571, 6.675, 5.65], [6.017, 2.934, 6.413], [1.333, 4.062, 6.654], [0.62, 1.955, 10.873], [2.66, 7.765, 12.312], [4.798, 9.418, 14.744], [9.78, 8.854, 14.479], [9.097, 10.41, 7.629], [3.486, 0.785, 10.452], [2.568, 8.235, 5.669], [1.983, 1.241, 10.305], [8.727, 3.839, 7.298], [10.035, 8.026, 16.959], [6.59, 1.239, 10.214], [7.56, 3.459, 6.208], [9.299, 7.992, 11.046], [10.188, 4.301, 6.66], [7.959, 4.465, 13.383], [1.618, 2.688, 5.819], [0.97, 7.788, 9.022], [0.927, 6.147, 9.247], [10.231, 9.401, 16.01], [4.386, 8.223, 7.746], [3.652, 9.813, 11.185], [6.209, 0.022, 7.665], [9.886, 1.086, 10.124], [0.701, 8.116, 7.487], [10.209, 9.089, 5.468], [2.791, 4.819, 10.593], [4.041, 6.385, 16.47], [6.171, 10.5, 6.035], [0.667, 1.459, 7.925], [8.635, 6.842, 10.123], [4.258, 5.014, 17.331], [4.398, 7.38, 10.362], [5.818, 1.536, 5.573], [7.659, 10.104, 5.459], [1.819, 3.884, 8.175], [4.148, 8.184, 6.123], [5.887, 1.155, 8.774], [1.2, 8.951, 6.183], [4.926, 4.071, 6.02], [9.696, 1.158, 8.515], [5.078, 9.391, 5.534], [8.327, 9.102, 11.634], [6.865, 4.519, 12.18], [1.77, 10.483, 6.195], [5.759, 2.565, 7.984], [9.573, 7.548, 20.177], [4.33, 2.509, 24.117], [0.33, 9.512, 22.528], [4.414, 4.51, 20.085], [1.238, 2.244, 18.83], [6.841, 5.439, 14.781], [6.996, 7.759, 23.014], [6.395, 0.806, 20.899], [4.333, 6.007, 24.116], [3.187, 0.759, 24.539], [3.708, 9.805, 19.9], [5.629, 7.757, 24.486], [1.579, 4.272, 20.776], [0.332, 6.011, 22.528], [5.581, 9.511, 22.53], [1.328, 4.226, 17.049], [0.378, 4.258, 24.483], [8.106, 2.509, 22.725], [8.109, 6.009, 22.723], [8.082, 4.234, 18.809], [3.752, 10.457, 17.285], [3.886, 7.648, 17.519], [9.471, 5.716, 18.092], [5.76, 6.044, 20.428], [1.332, 9.509, 18.87], [3.73, 2.004, 19.93], [8.437, 4.259, 24.536], [2.755, 8.053, 19.282], [5.578, 2.51, 22.53], [3.189, 7.76, 24.538], [7.84, 7.129, 14.196], [3.572, 2.502, 17.453], [0.327, 2.508, 22.526], [9.582, 2.508, 24.113], [3.186, 4.26, 24.541], [6.328, 9.984, 18.646], [5.628, 4.258, 24.486], [9.585, 9.508, 24.117], [2.625, 6.346, 15.652], [9.582, 6.008, 24.114], [0.38, 0.76, 24.485], [5.505, 2.608, 20.472], [1.745, 4.259, 23.012], [2.859, 9.51, 22.726], [8.082, 0.64, 17.997], [5.581, 6.008, 22.529], [9.195, 0.095, 16.413], [1.542, 7.732, 20.913], [9.532, 4.297, 20.296], [8.439, 0.761, 24.541], [4.332, 9.509, 24.115], [6.995, 0.759, 23.015], [9.932, 7.236, 12.375], [10.434, 9.568, 20.395], [0.259, 5.966, 20.398], [6.885, 4.221, 20.831], [2.856, 2.51, 22.728], [2.86, 6.008, 22.726], [2.634, 0.69, 18.815], [5.629, 0.761, 24.488], [1.745, 0.758, 23.011], [5.607, 9.441, 20.428], [6.816, 7.84, 20.9], [8.107, 9.509, 22.732], [1.747, 7.759, 23.012], [1.391, 0.709, 20.861], [8.438, 7.756, 24.54], [0.38, 7.76, 24.484], [6.995, 4.259, 23.012], [9.346, 0.736, 20.645], [8.437, 7.601, 18.341], [10.445, 2.323, 20.39], [10.23, 6.186, 14.745], [5.429, 9.409, 16.621], [5.287, 6.628, 15.481], [0.679, 6.072, 16.639], [8.926, 9.523, 18.87], [6.4, 2.852, 18.657], [1.236, 9.826, 15.886], [6.625, 1.044, 16.531], [3.169, 5.221, 12.909], [8.814, 0.695, 13.205], [6.037, 8.398, 12.537], [2.713, 3.942, 18.8], [5.53, 3.021, 16.631], [5.317, 3.858, 14.846], [2.459, 10.134, 13.797], [7.044, 6.076, 18.888], [7.209, 8.214, 16.909], [4.398, 7.468, 20.244], [1.648, 6.26, 18.787], [7.311, 4.387, 16.582], [0.525, 1.658, 12.436], [8.961, 2.375, 18.602]]}, "structure_after_r2SCAN": {"cell_angstrom": [10.5, 10.5, 30.0], "elements": "Si O Si O O Si Si O Si O O O O Si O Si O O O O Si O Si O O Si Si Si O O O O Si O O Si O O O Si O O O Si O Si O O O O O O O Si Si O O O O O O O Si Si Si O Si O O Si O O O Hf O O O Hf Hf O Hf O O O O O O O O O O Hf O O O Hf O O O Hf O O O O O Hf O O O Hf O Hf O Hf Hf O Hf O O O O O Hf Hf O Hf Hf O O O Hf O Hf Hf O O Hf O O O Hf O Hf Hf O Pa O Pa O O O O Ba Ba Ba Pa Pa O Ba O O O O O O O", "tags": "0000110001101111111110100001111010101101010011010100110011100000000011001221112122121221222111111121221122212212212212111222111122122112212221111111111111111111111111", "positions_angstrom": [[4.75, 7.036, 8.806], [2.42, 5.132, 6.06], [0.911, 1.338, 6.325], [9.968, 1.146, 5.556], [0.518, 3.557, 10.375], [7.574, 5.881, 9.433], [4.015, 5.354, 6.438], [6.361, 6.863, 9.016], [9.177, 10.267, 5.989], [10.437, 8.574, 9.994], [6.456, 2.979, 12.156], [8.077, 5.046, 8.159], [6.328, 0.451, 12.727], [5.919, 1.557, 11.687], [7.199, 4.82, 10.593], [9.521, 7.393, 13.83], [4.296, 1.761, 11.533], [5.917, 5.592, 12.797], [4.306, 0.81, 9.072], [2.341, 8.456, 9.494], [1.563, 4.633, 9.619], [4.184, 5.686, 8.047], [3.139, 8.331, 10.879], [8.884, 2.545, 8.271], [4.571, 6.675, 5.65], [6.017, 2.934, 6.413], [1.333, 4.062, 6.654], [0.626, 1.993, 10.862], [2.675, 7.836, 12.304], [4.845, 9.439, 14.64], [9.915, 8.909, 14.387], [9.097, 10.41, 7.629], [3.505, 0.844, 10.439], [2.568, 8.235, 5.669], [2.005, 1.302, 10.309], [8.727, 3.839, 7.298], [10.186, 8.106, 16.865], [6.608, 1.206, 10.206], [7.56, 3.459, 6.208], [9.31, 8.019, 11.005], [10.188, 4.301, 6.66], [8.074, 4.502, 13.33], [1.618, 2.688, 5.819], [0.97, 7.788, 9.022], [0.931, 6.158, 9.261], [10.354, 9.479, 15.909], [4.386, 8.223, 7.746], [3.671, 9.864, 11.155], [6.209, 0.022, 7.665], [9.9, 1.105, 10.131], [0.701, 8.116, 7.487], [10.209, 9.089, 5.468], [2.803, 4.815, 10.572], [4.164, 6.41, 16.375], [6.171, 10.5, 6.035], [0.667, 1.459, 7.925], [8.622, 6.867, 10.113], [4.398, 5.053, 17.263], [4.39, 7.401, 10.359], [5.818, 1.536, 5.573], [7.659, 10.104, 5.459], [1.819, 3.884, 8.175], [4.148, 8.184, 6.123], [5.887, 1.155, 8.774], [1.2, 8.951, 6.183], [4.926, 4.071, 6.02], [9.696, 1.158, 8.515], [5.078, 9.391, 5.534], [8.361, 9.125, 11.635], [6.958, 4.499, 12.144], [1.77, 10.483, 6.195], [5.759, 2.565, 7.984], [9.761, 7.627, 20.058], [4.5, 2.591, 23.996], [0.5, 9.595, 22.408], [4.587, 4.582, 19.984], [1.4, 2.347, 18.739], [6.95, 5.48, 14.707], [7.166, 7.841, 22.894], [6.555, 0.883, 20.771], [4.502, 6.09, 23.995], [3.357, 0.842, 24.418], [3.863, 9.889, 19.781], [5.799, 7.84, 24.366], [1.741, 4.355, 20.675], [0.502, 6.093, 22.408], [5.75, 9.594, 22.41], [1.447, 4.32, 16.993], [0.547, 4.341, 24.363], [8.276, 2.591, 22.605], [8.278, 6.091, 22.603], [8.23, 4.294, 18.662], [3.93, 10.502, 17.194], [3.996, 7.7, 17.392], [9.58, 5.792, 17.914], [5.926, 6.118, 20.31], [1.495, 9.591, 18.753], [3.875, 2.116, 19.81], [8.606, 4.341, 24.416], [2.914, 8.141, 19.165], [5.747, 2.592, 22.409], [3.358, 7.842, 24.417], [7.949, 7.175, 14.145], [3.666, 2.558, 17.352], [0.497, 2.59, 22.405], [9.752, 2.59, 23.992], [3.356, 4.342, 24.421], [6.472, 10.019, 18.522], [5.798, 4.34, 24.365], [9.754, 9.59, 23.996], [2.756, 6.327, 15.555], [9.751, 6.09, 23.993], [0.55, 0.842, 24.365], [5.66, 2.688, 20.354], [1.915, 4.341, 22.892], [3.028, 9.592, 22.606], [8.189, 0.694, 17.876], [5.75, 6.091, 22.408], [9.286, 0.147, 16.292], [1.73, 7.8, 20.794], [9.706, 4.388, 20.129], [8.608, 0.843, 24.42], [4.502, 9.592, 23.995], [7.165, 0.841, 22.894], [9.997, 7.255, 12.298], [10.597, 9.659, 20.281], [0.436, 6.046, 20.293], [7.057, 4.286, 20.705], [3.025, 2.592, 22.607], [3.029, 6.09, 22.606], [2.795, 0.78, 18.685], [5.798, 0.843, 24.367], [1.914, 0.841, 22.891], [5.76, 9.515, 20.305], [6.991, 7.918, 20.777], [8.277, 9.592, 22.612], [1.917, 7.841, 22.892], [1.556, 0.79, 20.736], [8.608, 7.838, 24.42], [0.549, 7.843, 24.364], [7.164, 4.341, 22.892], [9.517, 0.815, 20.595], [8.583, 7.691, 18.242], [10.59, 2.403, 20.28], [10.37, 6.266, 14.664], [5.542, 9.41, 16.472], [5.417, 6.712, 15.415], [0.797, 6.134, 16.539], [9.08, 9.625, 18.774], [6.54, 2.881, 18.521], [1.341, 9.967, 15.816], [6.717, 1.054, 16.403], [3.233, 5.296, 12.849], [8.834, 0.746, 13.15], [6.072, 8.398, 12.438], [2.864, 4.022, 18.713], [5.636, 3.005, 16.529], [5.401, 3.907, 14.797], [2.508, 10.268, 13.689], [7.208, 6.137, 18.781], [7.363, 8.286, 16.822], [4.579, 7.55, 20.091], [1.81, 6.307, 18.678], [7.399, 4.395, 16.486], [0.563, 1.698, 12.431], [9.096, 2.417, 18.504]]}, "run_times": ["melt and quench of 2 cells with the learned potential PET-MAD, 64 runs (166 atoms): 2,533 to 7,048 s each on 4 vCPUs (AMD EPYC, Intel Xeon).", "r²SCAN relaxation, 128 runs (166 atoms): 292 to 1,799 s each on 16 vCPUs (AMD EPYC, Intel Xeon).", "HSE06 single point, 4 runs (166 atoms): 450 to 884 s each on 16 vCPUs (AMD EPYC, Intel Xeon)."]}